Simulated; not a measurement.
{"formula": "C8H14O4", "space_group": "P2_1/c", "property": "band gap", "method": {"name": "HSE06, without phonons or spin–orbit coupling, but for the values that name the coupling", "program": "dft", "known_error": "In our tests on crystals of molecules or rare-gas atoms, HSE06's gap was 2 to 4.6 eV narrower than our G₀W₀'s and 3.8 narrower than one measured band gap, though 0.3 above one edge of absorption."}, "notes": ["Coordinates of k are in the reciprocal axes of the conventional cell."], "structure": {"cell": {"a": 4.142, "b": 9.868, "c": 11.065, "beta": 90.96}, "sites": [["C", "4e", 0.1221, 0.0248, 0.0483], ["C", "4e", 0.1742, 0.2128, 0.2716], ["C", "4e", 0.3252, 0.2203, 0.1484], ["C", "4e", 0.3808, 0.1368, 0.6049], ["H", "4e", 0.0463, 0.7271, 0.7251], ["H", "4e", 0.1506, 0.0843, 0.5917], ["H", "4e", 0.1195, 0.1082, 0.2961], ["H", "4e", 0.3425, 0.2544, 0.3387], ["H", "4e", 0.5107, 0.1363, 0.5199], ["H", "4e", 0.5217, 0.0817, 0.6731], ["H", "4e", 0.5482, 0.1618, 0.1467], ["O", "4e", 0.1052, 0.1577, 0.0587], ["O", "4e", 0.3002, 0.55, 0.6046]], "relaxed_in": "r²SCAN+rVV10", "starting_structure": "a measured one from the Crystallography Open Database"}, "values": {"band_gap_eV": 4.97, "gap_type": "indirect", "valence_top_at": "zone-boundary point k = (0.5, 0, 0)", "conduction_bottom_at": "zone-boundary point k = (0, 0.5, 0.5)", "least_direct_gap_eV": 5.01, "least_direct_gap_at": "Γ", "band_gap_with_spin_orbit_eV": 4.97}, "ground_state": {"method": "r²SCAN+rVV10", "program": "dft", "energy_above_hull_meV_per_atom": 148, "band_gap_eV": 3.6, "magnetic_order": "none"}, "notes_on_the_results": {"notes": ["Spin–orbit coupling doesn't change the gap in r²SCAN on this structure, and so is taken not to change HSE06's.", "The remaining notes are on the crystal's structure and ground state.", "Its volume ends 5% smaller than in the measured structure from which it began. The calculation leaves out thermal and zero-point expansion."]}, "run_times": {"this_property": ["HSE06 single point with band energies (52 atoms, 12 k-points, bands at 4 k-points): 39 s on 16 vCPUs (Intel Xeon).", "r²SCAN single point (52 atoms, 20 k-points): 28 s on 4 vCPUs (Intel Xeon).", "r²SCAN single point (52 atoms, 84 k-points): 11 s on 16 vCPUs (Intel Xeon).", "r²SCAN single point with band energies, 2 runs (52 atoms, 20 k-points): 11 s (bands at 34 k-points) and 17 s (bands at 64 k-points) on 16 vCPUs (Intel Xeon).", "r²SCAN+SOC single point with band energies (52 atoms, 20 k-points, with a search for the band edges over many further k-points): 22 s on 16 vCPUs (Intel Xeon).", "Together these used 29 vCPU-minutes.", "Of these, the runs added for a study of the band edges with spin–orbit coupling (methods run: r²SCAN, r²SCAN+SOC) used 18 vCPU-minutes.", "A calculation may also rest on runs that weren't added for it."]}}